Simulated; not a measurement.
{"step": "TiO(CH3CH(CH3)O)* → Ti(CH3CH(CH3)O)* + O*", "face": "TiN(100)", "about": "Part of a network of reactions for the thermal atomic layer deposition of TiN on itself. The slab was cut from the crystal at rev-vdW-DF2's lattice (a = 4.230 Å), and is 6.4 Å thick, with its lowest 50% of atoms held and N and Ti outermost. In rev-vdW-DF2 it had the lowest surface energy of 6 endings with the film's own formula, of 6 low-index faces that aren't polar, each in its smallest cell. In rev-vdW-DF2's tests of this slab with Cl, CO and an adatom, a finer k-mesh than the energies' moved an energy of adsorption by up to 0.03 eV (1.4%), a wider cell (where the site was the same) by 0.010 eV (0.5%), and more held layers by 0.12 eV (6.2%), where the percentages are of those energies' mean size. Its low work function can bring the program's warning of density in the vacuum, but 7.5 Å more vacuum moved the energies of NH₃, NH₂ and Br by under 0.001 eV (0.1% of their binding). Vibrations are taken on a rigid slab, so by the reduced mass the stretch of a bond to one of its N, other than H's, can be a quarter or more too low.", "method": "Plane-wave PAW DFT in our DFT code. rev-vdW-DF2 made the structures and vibrations, from starts that learned potentials proposed, and r²SCAN+rVV10, optB88-vdW and RPBE are single points on those structures. optB88-vdW is close kin to rev-vdW-DF2, so their agreement shows little, and RPBE has no dispersion, so it binds large fragments too weakly. A star marks what is adsorbed. Each fragment is alone in its cell on a clean face, where a film that grows is crowded and rough. Energies are electronic, with no zero-point energy unless they say so. The slab is Ti48N48, with its lowest 48 atoms held, in a cell of 1.07 nm² by 25 Å, with a dipole correction. Its k-mesh is 2×2 shifted for structures and 3×3 for energies, which are extrapolated from a Gaussian smearing of 0.2 eV. Each energy had a search for lower electronic states. rev-vdW-DF2's also tested for a magnet, and the other methods have spin only where it found one. Wavenumbers are with the slab held still, so by the reduced mass the stretch of a bond to one of its atoms is too low, by up to about half where that atom is much the lighter. Reactants and products are each at their lowest found, and apart, from runs that aren't among those timed here. Atoms count as bonded within 1.22 times the sum of their covalent radii plus 0.1 Å, and hollows of different stacking aren't told apart.", "search": "The learned potential PET-MAD began 18 scans and 40 guesses with the bonds half made, and refined the lowest, which it also tried at 24 other places. Another learned potential climbed from 32 copies of the lowest tops. DFT tried 3 of the lowest paths, and a lower one may exist. Moves between sites and conformers are taken to be faster than the step. One calculator jumped between all these structures, which is the likely cause of any warning on its trajectory's energy.", "known_errors": ["Against 15 barriers of small molecules on Ru, Rh, Ir and NiAl, derived from measurements (three are those of functionals that match molecular beams, one of them RPBE), the mean absolute error was 0.41 eV (46% of the mean size) in rev-vdW-DF2, 0.50 (55%) in r²SCAN+rVV10, 0.35 (39%) in optB88-vdW and 0.16 (18%) in RPBE. On average rev-vdW-DF2 put the 7 from the gas 0.56 eV (77%) too low, the 5 splittings on the surface 0.29 eV (31%) too low and the 3 recombinations 0.28 eV (22%) too high. In rev-vdW-DF2, 29 differences between them of over 0.2 eV (0.87 on average) were 58% off, and 86% had the right sign. So rev-vdW-DF2 missed our pass mark (0.2 eV and 25%, with differences under 50% off and 85% right in sign). RPBE met it. Trends between faces are barely tested. No measured case had a halogen, a precursor or a large ligand, or was on Mo or a silicide.", "In all 26 whole reactions that were checked against tabulated enthalpies (of metal halides, carbonyls and RuO₄), all four methods put the way from the gaseous precursor to the film too far uphill, by a mean 1.6 to 1.9 eV a molecule (47% to 57% of the mean size). Their spread doesn't show this error, and how it's shared among the steps is unknown.", "A random 162 steps were searched again on PET-MAD alone, about three times as hard and from another seed. In rev-vdW-DF2 its top was over 0.1 eV lower (about 14% of a typical barrier) in 24, and that much higher in 11. Only 10 of the lower ones were converged saddles that lead to the products, and those were at most 0.5 eV lower.", "As a test of the program alone, VASP made r²SCAN+rVV10 single points on the same structures for 1099 steps of smaller fragments without spin. Its barriers differed from our DFT code's by a mean 0.004 eV (0.6% of their mean size), and by at most 0.03."], "outcome": "The top is a saddle that was converged on DFT's forces, with a negative curvature along its mode. DFT relaxations from its two sides gave the structures before and after it. Those could stop at 0.05 eV/Å, so either may be a shelf and no true minimum.", "top_above_the_reactants_eV": {"rev-vdW-DF2": 2.77, "r²SCAN+rVV10": 2.83, "optB88-vdW": 2.7, "RPBE": 2.4, "range": "0.43 eV, 16% of their mean size (0.13 eV without RPBE)"}, "reaction_energy_eV": {"rev-vdW-DF2": 2.44, "r²SCAN+rVV10": 2.33, "optB88-vdW": 2.37, "RPBE": 2.15, "range": "0.29 eV, 12% of their mean size (0.11 eV without RPBE)", "signs": "agree"}, "rates": {"about": "By transition-state theory, at kT/h over the highest in free energy of the top and the two sides, with no tunnelling, diffusion or count of equivalent paths. Where two fragments meet, a constant is per site, and is to be multiplied by both coverages. The adsorbate's atoms vibrate harmonically on a rigid slab, with imaginary modes and those under 50 cm⁻¹ raised to that, which understates the entropy of what is loosely bound.", "°C": [200, 300, 400], "forward": {"rev-vdW-DF2_zero_point_change_to_the_top_eV": -0.02, "rev-vdW-DF2_prefactor_over_the_top_at_300_°C_per_s": "1.5e+13", "log10_rate_constant_per_s": {"rev-vdW-DF2": [-16.2, -11.0, -7.4], "r²SCAN+rVV10": [-16.8, -11.5, -7.8], "optB88-vdW": [-15.4, -10.4, -6.9], "RPBE": [-12.2, -7.8, -4.6], "range": [4.6, 3.7, 3.2], "range_without_RPBE": [1.4, 1.1, 0.9]}}, "backward": {"rev-vdW-DF2_zero_point_change_to_the_top_eV": -0.01, "rev-vdW-DF2_prefactor_over_the_top_at_300_°C_per_s": "5.7e+12", "log10_rate_constant_per_s": {"rev-vdW-DF2": [9.3, 9.9, 10.3], "r²SCAN+rVV10": [7.4, 8.4, 9.1], "optB88-vdW": [9.2, 9.9, 10.3], "RPBE": [10.2, 10.6, 11.0], "range": [2.8, 2.2, 1.9], "range_without_RPBE": [1.9, 1.5, 1.2]}}}, "in_rev-vdW-DF2": {"apart": {"TiO(CH3CH(CH3)O)*": "Ti to 1 N and 4 Ti; O to 1 Ti (×2)", "Ti(CH3CH(CH3)O)*": "Ti to 1 N and 4 Ti; O to 1 Ti", "O*": "O to 1 Ti"}, "along_the_path": {"before": {"eV_against_the_top_on_the_structures_mesh": -2.81, "parting_Ti1–O13_Å": 1.81, "bonded": "Ti to 1 N and 4 Ti; O to 1 Ti (×2)"}, "top": {"eV_against_the_top_on_the_structures_mesh": 0.0, "parting_Ti1–O13_Å": 4.22, "bonded": "Ti to 1 N and 4 Ti; O to 1 Ti"}, "after": {"eV_against_the_top_on_the_structures_mesh": -0.37, "parting_Ti1–O13_Å": 4.82, "bonded": "Ti to 1 N and 4 Ti; O to 1 Ti (×2)"}}, "at_the_top": {"bonds_to_the_slab_Å": {"Ti1–N(s)": [1.91], "Ti1–Ti(s)": [2.64, 2.8, 3.23, 3.37], "O13–Ti(s)": [1.65]}, "own_bonds_Å": {"C2–C6": 1.52, "C6–C8": 1.52, "Ti1–O12": 1.81, "C6–O12": 1.43}, "bader_charge_e": -0.38, "bader_charges_e": {"Ti1": 1.17, "C2": 0.03, "C6": 0.52, "C8": 0.03, "O12": -1.16, "O13": -0.95}, "work_function_eV": {"clean": 3.17, "with_it": 3.6}, "d_band_centre_of_the_bonded_atoms_when_clean_eV": 0.79, "moment_of_the_cell_μB": 0.58, "largest_move_of_a_slab_atom_Å": 0.65, "wavenumbers_cm-1": "22i 47 63 80 86 103 171 173 176 200 245 281 334 427 436 552 805 845 905 910 982 1098 1113 1151 1305 1308 1344 1359 1412 1420 1427 1442 2888 2933 2938 2998 3005 3021 3024", "structure_Å": "Ti1 0.00 0.00 1.84; C2 3.45 1.24 3.57; H3 4.24 1.29 4.32; H4 2.83 2.15 3.64; H5 3.94 1.21 2.58; C6 2.59 -0.01 3.76; H7 2.17 0.00 4.79; C8 3.39 -1.29 3.57; H9 4.22 -1.34 4.29; H10 2.75 -2.17 3.69; H11 3.82 -1.31 2.55; O12 1.48 0.02 2.87; O13 -4.14 0.78 2.15; Ti(s) -1.73 -0.96 -0.14; Ti(s) 0.86 -2.61 -0.12; Ti(s) 0.08 1.76 -0.12; Ti(s) 2.57 -0.03 -0.12; N(s) 0.43 -0.44 0.03; Ti(s) -4.11 0.79 0.50"}}, "run_times": ["a search for a fragment's poses with the learned potential PET-MAD (109 atoms): 928 s on 16 vCPUs (AMD EPYC).", "a search for a step's saddles with the learned potential PET-MAD (109 atoms): 1,616 s on 16 vCPUs (Intel Xeon).", "rev-vdW-DF2 search for a saddle and its ends in our DFT code, with the learned potential PET-MAD choosing the steps, 2 runs (109 atoms): 3,309 to 3,589 s each on 16 vCPUs (Intel Xeon).", "rev-vdW-DF2 relaxation of a slab in our DFT code (96 atoms): 72 s on 16 vCPUs (Intel Xeon).", "rev-vdW-DF2 single point on a slab in our DFT code, with a search for lower electronic states, 2 runs (96 atoms): 53 to 339 s each on 16 vCPUs (AMD EPYC, Intel Xeon).", "r²SCAN+rVV10 single point on a slab in our DFT code, with a search for lower electronic states (96 atoms): 141 s on 16 vCPUs (AMD EPYC).", "optB88-vdW single point on a slab in our DFT code, with a search for lower electronic states (96 atoms): 53 s on 16 vCPUs (AMD EPYC).", "RPBE single point on a slab in our DFT code, with a search for lower electronic states (96 atoms): 125 s on 16 vCPUs (Intel Xeon).", "searches for saddles and their ends with a learned potential, and not DFT (109 atoms): 25 s on one shared H100.", "rev-vdW-DF2 single point on a slab in our DFT code, with a search for lower electronic states (109 atoms): 298 s on 32 vCPUs (AMD EPYC).", "r²SCAN+rVV10 single point on a slab in our DFT code, with a search for lower electronic states (109 atoms): 836 s on 32 vCPUs (Intel Xeon).", "optB88-vdW single point on a slab in our DFT code, with a search for lower electronic states (109 atoms): 493 s on 32 vCPUs (AMD EPYC).", "RPBE single point on a slab in our DFT code, with a search for lower electronic states (109 atoms): 283 s on 32 vCPUs (AMD EPYC).", "rev-vdW-DF2 force constants of an adsorbate by finite differences in our DFT code, 3 runs (109 atoms): 743 to 1,345 s each on 16 vCPUs (AMD EPYC, Intel Xeon)."]}